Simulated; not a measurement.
{"formula": "VIrSi", "space_group": "P-6m2", "property": "band gap", "method": {"name": "HSE06, without phonons or spin–orbit coupling", "program": "dft", "known_error": "In our tests HSE06 closed several narrow gaps, of up to 0.3 eV, and an optical one of 0.75 eV. A zero can also be false where the real crystal has a lower symmetry."}, "caution": "The crystal's structure or ground state is in some doubt; see the notes after the results.", "values": {"band_gap_eV": 0.0}, "structure": {"cell": {"a": 4.126, "c": 2.773}, "sites": [["V", "1a", 0, 0, 0], ["Ir", "1d", "1/3", "2/3", 0.5], ["Si", "1f", "2/3", "1/3", 0.5]], "relaxed_in": "r²SCAN", "starting_structure": "a calculated one from the Alexandria database"}, "ground_state": {"method": "r²SCAN", "program": "dft", "energy_above_hull_meV_per_atom": 136, "band_gap_eV": 0.0, "band_gap_with_spin_orbit_eV": 0.0, "magnetic_order": "antiferromagnetic"}, "notes_on_the_results": {"notes": ["The remaining notes are on the crystal's structure and ground state.", "The crystal lies 136 meV per atom above another structure of this formula, one built by analogy with a form of MnIrSi, in space group Pnma.", "Only some starts reach its moments, and DFT often gives such a metal moments that the real one lacks, so this one's may not be real."]}, "run_times": {"this_property": ["HSE06 single point with band energies (6 atoms, 245 k-points, bands at 9 k-points, spin-polarised): 4.1 min on 16 vCPUs (Intel Xeon).", "HSE06 single point (6 atoms, 245 k-points, spin-polarised): 70 s on 16 vCPUs (Intel Xeon).", "Together these used 84 vCPU-minutes."]}}